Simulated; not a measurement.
{"property": "XPS core-level shifts at a defect", "host": "4H-SiC", "formula": "SiC", "space_group": "P6_3mc", "defect": "Si on a site of C next to Si on a site of C", "symbol": "Si_C–Si_C(+2)", "charge": 2, "series": ["Core-level shifts of the host's atoms around native defects in 4H-SiC"], "method": "Every value is calculated by DFT, and not measured, in the plane-wave PAW program VASP 6.6.1. The cell has 160 sites, on a lattice from r²SCAN in our DFT code, with one mean-value k-point, a cutoff of 410 eV and the PAW files C and Si_GW. The start is the lowest state of this charge in an earlier search of many sites, shapes and spins, in r²SCAN and HSE06. Its relaxation is in the meta-GGA r²SCAN, as a closed shell. That state's bonds, charges and core levels are used to choose at most three atoms, within 5.5 Å of the defect. On that structure, r²SCAN, the screened hybrid HSE06 and the GGA PBEsol give each one's binding energy as the difference of two total energies (ΔSCF), without and with a whole core hole. Its electron leaves the cell, the valence electrons relax, and the atoms and the other core electrons are held. The hole has no spin, and there is no spin–orbit coupling. Such an energy holds a constant of the PAW file, so only its shift is given, from a reference in the same supercell. Our own code aligns each cell with the perfect one by its far atoms' core levels, and takes out the potential of a charged defect's images, as Kumagai and Oba's point charges (Phys. Rev. B 89, 195205) in the crystal's calculated static permittivity. Bader charges are from critic2, with the smooth valence density summed in the whole density's basins, so they can differ from all-electron ones. The warm-ups start from neutral atoms' density, which in a charged cell draws a harmless warning from VASP's mixer (BRMIX).", "definitions": "A positive shift is to a higher binding energy. It's that between two peaks of one sample, with one Fermi level, in the limit of few defects. A defect that moves the Fermi level also moves all the peaks together, which isn't counted. A charged defect's own potential is counted, with no screening by free carriers or by a nearby defect of the other sign. The initial-state part is from the Kohn–Sham core level in the ground state, and the screening part is the rest, which is negative where the electrons screen the hole better than at the reference. The final state is the one that an SCF with a closed shell reached, and there are no satellites, widths or intensities. Few atoms lie beside a dilute defect, so a shift doesn't show that its peak could be seen. A small v is a vacancy.", "lab_check": "This method missed its lab check, whose mark was a mean miss of 25%. On 36 shifts of a host's atom with one or two known bonds changed, r²SCAN's mean miss was 0.63 eV, or 56% of the measured shifts' mean size (59% in HSE06 and 52% in PBEsol). Of the 34 that were measured at 0.3 eV or more, it gave 33 the right sign and 1 almost no shift, but it gave the smaller shift of Si–H in silicon the wrong sign. All are lines of O, C, Si, Ge or As, so no metal's line was checked, and none was measured at a lone defect in a bulk crystal. They are of the same bond at a surface, at an interface or in a film, where its strain, screening and charge differ. Our shift was too large in 13 of the 14 where our defect was charged (mostly O–H), and too small in 15 of the 22 where it was neutral. On 6 shifts between two forms of a guest, mostly in heavily doped or implanted samples, r²SCAN's mean miss was 2.55 eV (89%), with every sign right. Most of that miss is from two shifts in SiO₂ between forms of opposite charge, which it made about 2.5 times too large.", "known_error": "In our tests in r²SCAN, a cell about twice as large moved 35 shifts at 16 charged defects by a mean 0.02 eV (1.5% of their mean size) and at most 0.08, and 12 shifts at 6 neutral ones by a mean 0.04 eV (6%) and at most 0.15, at a deep defect in silicon. A cutoff of 600 eV with harder PAW files for the light elements moved 20 shifts by a mean 0.01 eV (0.7%). Like atoms' core levels in the perfect cells differ by up to 0.04 eV, and mostly by under 0.01, so a shift of under 0.1 eV means little. Searching 61 defects again, with three times the random moves, found a lower state at 7 of their 183 stable charges (4%).", "notes": ["In our tests on a few gas molecules, the frozen core of this PAW file for Si made Si 2p shifts about 10% larger than all-electron ΔSCF's in PySCF with bonds to F or Cl, and about 20% with bonds to O."], "lines": [{"line": "Si 2p", "atom": "Si1", "which": "part of the defect itself, on no site of Si's own or sharing one", "neighbours_in_r²SCAN": "5 Si at 2.18 to 2.55 Å", "against": "the mean line of Si's sites in the perfect crystal", "agreement_between_methods": "The three methods agree on the sign. They span 0.18 eV, or 20% of their mean size.", "parts_in_r²SCAN_eV": {"initial_state": -0.48, "screening": -0.54}, "alignment_and_images_included_in_r²SCAN_eV": 0.77, "reference_sites_in_r²SCAN": [{"share": 0.5, "neighbours": "4 C at 1.88 to 1.89 Å", "Bader_charge_e": 2.74, "shift_from_the_mean_eV": -0.02}, {"share": 0.5, "neighbours": "4 C at 1.89 to 1.90 Å", "Bader_charge_e": 2.73, "shift_from_the_mean_eV": 0.02}]}, {"line": "C 1s", "atom": "C18", "which": "of the C at and around the defect, the one with the largest initial-state shift, which is on or near a site of its own, 3.3 Å from the nearest part of the defect", "neighbours_in_r²SCAN": "4 Si at 1.89 to 1.92 Å", "against": "the line of C on the same kind of site in the perfect crystal", "shift_eV": {"r²SCAN": 0.97, "HSE06": 1.01, "PBEsol": 0.94}, "shift_from_the_mean_line_of_all_its_sites_eV": {"r²SCAN": 0.94, "HSE06": 0.98, "PBEsol": 0.92}, "agreement_between_methods": "The three methods agree on the sign. They span 0.07 eV, or 7% of their mean size.", "parts_in_r²SCAN_eV": {"initial_state": 1.17, "screening": -0.2}, "alignment_and_images_included_in_r²SCAN_eV": 0.69, "reference_sites_in_r²SCAN": [{"is_this_atom's": true, "share": 0.5, "neighbours": "4 Si at 1.88 to 1.90 Å", "Bader_charge_e": -2.73, "shift_from_the_mean_eV": -0.03}, {"share": 0.5, "neighbours": "4 Si at 1.89 Å", "Bader_charge_e": -2.73, "shift_from_the_mean_eV": 0.03}]}, {"line": "Si 2p", "atom": "Si9", "which": "of the Si at and around the defect, the one with the largest initial-state shift, which is bonded to the defect's own Si", "neighbours_in_r²SCAN": "3 C at 1.84 to 1.88 Å and 1 Si at 2.34 Å", "against": "the line of Si on the same kind of site in the perfect crystal", "shift_eV": {"r²SCAN": 0.72, "HSE06": 0.8, "PBEsol": 0.71}, "shift_from_the_mean_line_of_all_its_sites_eV": {"r²SCAN": 0.7, "HSE06": 0.78, "PBEsol": 0.69}, "agreement_between_methods": "The three methods agree on the sign. They span 0.09 eV, or 12% of their mean size.", "parts_in_r²SCAN_eV": {"initial_state": 1.02, "screening": -0.3}, "alignment_and_images_included_in_r²SCAN_eV": 0.73, "reference_sites_in_r²SCAN": [{"is_this_atom's": true, "share": 0.5, "neighbours": "4 C at 1.88 to 1.89 Å", "Bader_charge_e": 2.74, "shift_from_the_mean_eV": -0.02}, {"share": 0.5, "neighbours": "4 C at 1.89 to 1.90 Å", "Bader_charge_e": 2.73, "shift_from_the_mean_eV": 0.02}]}], "structure_in_r²SCAN": {"shape": "One Si lies on a 4-fold site of C, with 5 Si at 2.18 to 2.55 Å. One Si lies on a 4-fold site of C, with 5 Si at 2.18 to 2.55 Å. Those two atoms are 2.55 Å apart. The site of C that holds Si is of kind 1 of 2, which has 4 Si at 1.88 to 1.90 Å in the perfect crystal. The site of C that holds Si is of kind 1 of 2, which has 4 Si at 1.88 to 1.90 Å in the perfect crystal.", "largest_force_eV_per_Å": 0.02, "triplet_above_the_closed_shell_at_this_structure_and_k_point_eV": 1.18, "nearest_and_most_shifted_atoms": {"columns": "atom, x, y and z (Å from the defect's middle), and initial-state shift (eV; C 1s and Si 2p) from its own site in the perfect crystal, or for one of the defect's own atoms from its reference", "rows": ["Si1 0.638 -1.102 0.000 -0.48", "Si2 -0.638 1.102 0.000 -0.48", "Si3 -0.986 -2.319 0.786 +0.35", "Si4 -2.506 0.308 0.785 +0.35", "Si5 0.821 -1.276 -2.169 +0.33", "Si6 -0.699 1.351 -2.169 +0.35", "Si7 1.258 0.730 1.039 +0.92", "Si8 2.535 -2.207 0.784 +1.01", "C10 -2.430 -1.402 0.048 +0.64", "C11 -0.759 -2.203 -2.544 +0.69", "C12 -2.291 0.447 -2.544 +0.70", "C13 0.881 0.512 -2.671 +0.63", "C14 -2.303 0.444 2.628 +0.72", "C15 -0.769 -2.210 2.630 +0.73", "C16 2.530 1.464 0.027 +1.09", "C17 0.867 0.503 2.768 +1.06", "C18 2.349 -3.933 0.047 +1.17", "C19 -2.235 4.003 0.047 +1.17", "Si20 -0.744 -0.425 3.233 +0.87"]}, "primitive_cell_Å": ["3.0779 0.0000 0.0000", "-1.5390 2.6655 0.0000", "0.0000 0.0000 10.0772"], "supercell_matrix": [[0, 4, 0], [2, -1, -1], [-5, -2, 0]], "nearest_image_Å": 12.3}, "run_times": ["r²SCAN relaxation in VASP, with core levels and a triplet's single point (160 atoms): 398 s on 16 vCPUs (AMD EPYC).", "r²SCAN relaxation of the perfect cell in VASP, with core levels and Bader charges (160 atoms): 369 s on 16 vCPUs (AMD EPYC).", "r²SCAN single point in VASP, and its Bader charges in critic2, 2 runs (160 atoms): 155 to 228 s each on 16 vCPUs (AMD EPYC).", "r²SCAN single points without a core hole and with each, in VASP, from a semilocal warm-up, 3 runs (160 atoms): 379 to 752 s each on 16 vCPUs (AMD EPYC).", "HSE06 single point without a core hole, in VASP, from a semilocal warm-up, 2 runs (160 atoms): 651 to 1,096 s each on 16 vCPUs (AMD EPYC).", "HSE06 single point with a core hole, in VASP, from a semilocal warm-up, 7 runs (160 atoms): 397 to 758 s each on 16 vCPUs (AMD EPYC, Intel Xeon).", "PBEsol single points without a core hole and with each, in VASP, from a semilocal warm-up, 3 runs (160 atoms): 191 to 263 s each on 16 vCPUs (AMD EPYC).", "PBEsol single point without a core hole, in VASP, from a semilocal warm-up (160 atoms): 72 s on 16 vCPUs (AMD EPYC)."]}